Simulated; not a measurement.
{"series": "Adatoms on Rh(110)", "what_changes": "the adatom", "about": "These values are gathered from the members' own records, and the series may have further members that aren't given here. A pair of members is compared in the methods that have both. The methods disagree on it if two put it in opposite orders, each by more than any stated margin, and it's otherwise too close to tell if one is within that margin. Signs are counted likewise. A percentage is null where the mean size is within the margin. Agreement between methods doesn't show that they're right.", "quantities": [{"quantity": "barrier for hopping, in the easiest direction, in eV", "methods_and_checks": ["Plane-wave PAW in the DFT code. Sites and paths were searched on a learned potential that was corrected to each member's first method, and were converged in every semilocal one, while any hybrid's values are single points. A barrier for hopping is the highest saddle on the lowest route that was found from the adatom's lowest site to a copy of it, less that site's energy. On flat faces, mostly of metals, r²SCAN+rVV10's barriers have a median error of 26% against 87 measurements, which misses our mark of 20%."], "members": [{"member": "H", "note": "Its own record lists a doubt.", "PBEsol": 0.13, "r²SCAN+rVV10": 0.181, "RPBE": 0.173}, {"member": "B", "note": "Its own record lists a doubt.", "PBEsol": 0.395, "r²SCAN+rVV10": 0.453, "RPBE": 0.46}, {"member": "C", "note": "Its own record lists a doubt.", "PBEsol": 0.84, "r²SCAN+rVV10": 0.827, "RPBE": 0.855}, {"member": "N", "note": "Its own record lists a doubt.", "PBEsol": 0.544, "r²SCAN+rVV10": 0.538, "RPBE": 0.7}, {"member": "O", "note": "Its own record lists a doubt.", "PBEsol": 0.652, "r²SCAN+rVV10": 0.554, "RPBE": 0.734}, {"member": "F", "note": "Its own record lists a doubt.", "PBEsol": 0.159, "r²SCAN+rVV10": 0.156, "RPBE": 0.07}, {"member": "Na", "note": "Its own record lists a doubt.", "PBEsol": 0.102, "r²SCAN+rVV10": 0.087, "RPBE": 0.099}, {"member": "Mg", "note": "Its own record lists a doubt.", "PBEsol": 0.248, "r²SCAN+rVV10": 0.199, "RPBE": 0.229}, {"member": "Al", "note": "Its own record lists a doubt.", "PBEsol": 0.288, "r²SCAN+rVV10": 0.221, "RPBE": 0.25}, {"member": "Si", "note": "Its own record lists a doubt.", "PBEsol": 0.267, "r²SCAN+rVV10": 0.204, "RPBE": 0.211}, {"member": "P", "note": "Its own record lists a doubt.", "PBEsol": 0.322, "r²SCAN+rVV10": 0.27, "RPBE": 0.254}, {"member": "S", "note": "Its own record lists a doubt.", "PBEsol": 0.44, "r²SCAN+rVV10": 0.414, "RPBE": 0.356}, {"member": "Cl", "note": "Its own record lists a doubt.", "PBEsol": 0.282, "r²SCAN+rVV10": 0.236, "RPBE": 0.319}, {"member": "Ti", "note": "Its own record lists a doubt, and the adatom is only metastable on the surface. A rearranged structure has an adsorption energy of -7.71 eV in PBEsol.", "PBEsol": 0.085, "r²SCAN+rVV10": 0.056, "RPBE": 0.067}, {"member": "V", "note": "Its own record lists a doubt, and the adatom is only metastable on the surface. A rearranged structure has an adsorption energy of -6.81 eV in PBEsol.", "PBEsol": 0.145, "r²SCAN+rVV10": 0.11, "RPBE": 0.118}, {"member": "Cr", "note": "Its own record lists a doubt.", "PBEsol": 0.194, "r²SCAN+rVV10": 0.258, "RPBE": 0.212}, {"member": "Mn", "note": "Its own record lists a doubt.", "PBEsol": 0.372, "r²SCAN+rVV10": 0.299, "RPBE": 0.311}, {"member": "Fe", "note": "Its own record lists a doubt.", "PBEsol": 0.452, "r²SCAN+rVV10": 0.45, "RPBE": 0.409}, {"member": "Co", "note": "Its own record lists a doubt.", "PBEsol": 0.475, "r²SCAN+rVV10": 0.443, "RPBE": 0.397}, {"member": "Ni", "note": "Its own record lists a doubt.", "PBEsol": 0.541, "r²SCAN+rVV10": 0.433, "RPBE": 0.452}, {"member": "Cu", "note": "Its own record lists a doubt.", "PBEsol": 0.536, "r²SCAN+rVV10": 0.492, "RPBE": 0.451}, {"member": "Zn", "note": "Its own record lists a doubt.", "PBEsol": 0.361, "r²SCAN+rVV10": 0.317, "RPBE": 0.286}, {"member": "Ge", "note": "Its own record lists a doubt.", "PBEsol": 0.361, "r²SCAN+rVV10": 0.3, "RPBE": 0.294}, {"member": "Y", "note": "Its own record lists a doubt.", "PBEsol": 0.098, "r²SCAN+rVV10": 0.063, "RPBE": 0.088}, {"member": "Zr", "note": "Its own record lists a doubt, and the adatom is only metastable on the surface. A rearranged structure has an adsorption energy of -9.05 eV in PBEsol.", "PBEsol": 0.224, "r²SCAN+rVV10": 0.186, "RPBE": 0.192}, {"member": "Nb", "note": "Its own record lists a doubt, and the adatom is only metastable on the surface. A rearranged structure has an adsorption energy of -8.88 eV in PBEsol.", "PBEsol": 0.303, "r²SCAN+rVV10": 0.256, "RPBE": 0.259}, {"member": "Mo", "note": "Its own record lists a doubt, and the adatom is only metastable on the surface. A rearranged structure has an adsorption energy of -7.19 eV in PBEsol.", "PBEsol": 0.403, "r²SCAN+rVV10": 0.357, "RPBE": 0.36}, {"member": "Ru", "note": "Its own record lists a doubt.", "PBEsol": 0.539, "r²SCAN+rVV10": 0.642, "RPBE": 0.505}, {"member": "Rh", "note": "Its own record lists a doubt.", "PBEsol": 0.578, "r²SCAN+rVV10": 0.591, "RPBE": 0.49}, {"member": "Pd", "note": "Its own record lists a doubt.", "PBEsol": 0.629, "r²SCAN+rVV10": 0.561, "RPBE": 0.506}, {"member": "Ag", "note": "Its own record lists a doubt.", "PBEsol": 0.481, "r²SCAN+rVV10": 0.425, "RPBE": 0.351}, {"member": "In", "note": "Its own record lists a doubt.", "PBEsol": 0.358, "r²SCAN+rVV10": 0.304, "RPBE": 0.272}, {"member": "Sn", "note": "Its own record lists a doubt.", "PBEsol": 0.447, "r²SCAN+rVV10": 0.394, "RPBE": 0.37}, {"member": "Sb", "note": "Its own record lists a doubt.", "PBEsol": 0.604, "r²SCAN+rVV10": 0.548, "RPBE": 0.526}, {"member": "Hf", "note": "Its own record lists a doubt, and the adatom is only metastable on the surface. A rearranged structure has an adsorption energy of -9.28 eV in PBEsol.", "PBEsol": 0.301, "r²SCAN+rVV10": 0.245, "RPBE": 0.265}, {"member": "Ta", "note": "Its own record lists a doubt, and the adatom is only metastable on the surface. A rearranged structure has an adsorption energy of -10.21 eV in PBEsol.", "PBEsol": 0.358, "r²SCAN+rVV10": 0.292, "RPBE": 0.309}, {"member": "Os", "note": "Its own record lists a doubt.", "PBEsol": 0.694, "r²SCAN+rVV10": 0.585, "RPBE": 0.597}, {"member": "Ir", "note": "Its own record lists a doubt.", "PBEsol": 0.759, "r²SCAN+rVV10": 0.772, "RPBE": 0.655}, {"member": "Pt", "note": "Its own record lists a doubt.", "PBEsol": 0.819, "r²SCAN+rVV10": 0.765, "RPBE": 0.699}, {"member": "Au", "note": "Its own record lists a doubt.", "PBEsol": 0.615, "r²SCAN+rVV10": 0.55, "RPBE": 0.44}, {"member": "Pb", "note": "Its own record lists a doubt.", "PBEsol": 0.37, "r²SCAN+rVV10": 0.314, "RPBE": 0.289}, {"member": "Bi", "note": "Its own record lists a doubt.", "PBEsol": 0.547, "r²SCAN+rVV10": 0.495, "RPBE": 0.47}], "agreement": {"margin": 0.02, "all methods": {"on_each_member's_sign": {"agree": 42, "disagree": 0}, "on_each_pair's_order": {"agree": 734, "disagree": 42, "too_close_to_tell": 85}}, "r²SCAN+rVV10 against PBEsol": {"on_each_member's_sign": {"agree": 42, "disagree": 0}, "on_each_pair's_order": {"agree": 769, "disagree": 20, "too_close_to_tell": 72}, "mean_difference": -0.0351, "mean_absolute_difference_as_percent_of_the_mean_size": 12.0, "mean_absolute_difference_in_changes_between_members_as_percent_of_their_mean_size": 20.4}, "RPBE against PBEsol": {"on_each_member's_sign": {"agree": 42, "disagree": 0}, "on_each_pair's_order": {"agree": 757, "disagree": 26, "too_close_to_tell": 78}, "mean_difference": -0.0469, "mean_absolute_difference_as_percent_of_the_mean_size": 16.2, "mean_absolute_difference_in_changes_between_members_as_percent_of_their_mean_size": 29.4}}}, {"quantity": "adsorption energy, in eV", "methods_and_checks": ["Plane-wave PAW in the DFT code. Sites and paths were searched on a learned potential that was corrected to each member's first method, and were converged in every semilocal one, while any hybrid's values are single points. An adsorption energy is from the clean slab and the free atom, and is negative where the atom binds. Against 26 measured adsorption energies of metal atoms, nearly all on metals, r²SCAN+rVV10's median error is 26% (0.53 eV; always guessing the measured median gives 15%), and it binds too strongly in 21. That misses our mark of 10%."], "members": [{"member": "H", "note": "Its own record lists a doubt.", "PBEsol": -2.932, "r²SCAN+rVV10": -2.833, "RPBE": -2.601}, {"member": "B", "note": "Its own record lists a doubt.", "PBEsol": -7.487, "r²SCAN+rVV10": -7.08, "RPBE": -6.576}, {"member": "C", "note": "Its own record lists a doubt.", "PBEsol": -8.274, "r²SCAN+rVV10": -7.545, "RPBE": -7.231}, {"member": "N", "note": "Its own record lists a doubt.", "PBEsol": -5.877, "r²SCAN+rVV10": -5.047, "RPBE": -5.045}, {"member": "O", "note": "Its own record lists a doubt.", "PBEsol": -5.736, "r²SCAN+rVV10": -5.071, "RPBE": -4.818}, {"member": "F", "note": "Its own record lists a doubt.", "PBEsol": -4.234, "r²SCAN+rVV10": -3.959, "RPBE": -3.616}, {"member": "Na", "note": "Its own record lists a doubt.", "PBEsol": -2.516, "r²SCAN+rVV10": -2.506, "RPBE": -2.117}, {"member": "Mg", "note": "Its own record lists a doubt.", "PBEsol": -3.209, "r²SCAN+rVV10": -3.191, "RPBE": -2.541}, {"member": "Al", "note": "Its own record lists a doubt.", "PBEsol": -5.593, "r²SCAN+rVV10": -5.436, "RPBE": -4.704}, {"member": "Si", "note": "Its own record lists a doubt.", "PBEsol": -7.071, "r²SCAN+rVV10": -6.758, "RPBE": -6.02}, {"member": "P", "note": "Its own record lists a doubt.", "PBEsol": -6.633, "r²SCAN+rVV10": -6.139, "RPBE": -5.48}, {"member": "S", "note": "Its own record lists a doubt.", "PBEsol": -6.196, "r²SCAN+rVV10": -5.746, "RPBE": -4.992}, {"member": "Cl", "note": "Its own record lists a doubt.", "PBEsol": -3.916, "r²SCAN+rVV10": -3.789, "RPBE": -3.213}, {"member": "Ti", "note": "Its own record lists a doubt, and the adatom is only metastable on the surface. A rearranged structure has an adsorption energy of -7.71 eV in PBEsol.", "PBEsol": -7.43, "r²SCAN+rVV10": -6.443, "RPBE": -6.2}, {"member": "V", "note": "Its own record lists a doubt, and the adatom is only metastable on the surface. A rearranged structure has an adsorption energy of -6.81 eV in PBEsol.", "PBEsol": -6.334, "r²SCAN+rVV10": -5.306, "RPBE": -5.119}, {"member": "Cr", "note": "Its own record lists a doubt.", "PBEsol": -4.229, "r²SCAN+rVV10": -3.782, "RPBE": -3.268}, {"member": "Mn", "note": "Its own record lists a doubt.", "PBEsol": -4.643, "r²SCAN+rVV10": -4.213, "RPBE": -3.599}, {"member": "Fe", "note": "Its own record lists a doubt.", "PBEsol": -5.437, "r²SCAN+rVV10": -4.951, "RPBE": -4.199}, {"member": "Co", "note": "Its own record lists a doubt.", "PBEsol": -5.188, "r²SCAN+rVV10": -4.551, "RPBE": -3.85}, {"member": "Ni", "note": "Its own record lists a doubt.", "PBEsol": -5.135, "r²SCAN+rVV10": -4.455, "RPBE": -3.855}, {"member": "Cu", "note": "Its own record lists a doubt.", "PBEsol": -4.124, "r²SCAN+rVV10": -4.076, "RPBE": -3.125}, {"member": "Zn", "note": "Its own record lists a doubt.", "PBEsol": -2.668, "r²SCAN+rVV10": -2.669, "RPBE": -1.757}, {"member": "Ge", "note": "Its own record lists a doubt.", "PBEsol": -6.267, "r²SCAN+rVV10": -5.991, "RPBE": -5.14}, {"member": "Y", "note": "Its own record lists a doubt.", "PBEsol": -7.206, "r²SCAN+rVV10": -6.859, "RPBE": -6.025}, {"member": "Zr", "note": "Its own record lists a doubt, and the adatom is only metastable on the surface. A rearranged structure has an adsorption energy of -9.05 eV in PBEsol.", "PBEsol": -8.727, "r²SCAN+rVV10": -7.865, "RPBE": -7.346}, {"member": "Nb", "note": "Its own record lists a doubt, and the adatom is only metastable on the surface. A rearranged structure has an adsorption energy of -8.88 eV in PBEsol.", "PBEsol": -8.324, "r²SCAN+rVV10": -7.359, "RPBE": -6.902}, {"member": "Mo", "note": "Its own record lists a doubt, and the adatom is only metastable on the surface. A rearranged structure has an adsorption energy of -7.19 eV in PBEsol.", "PBEsol": -6.495, "r²SCAN+rVV10": -5.244, "RPBE": -5.003}, {"member": "Ru", "note": "Its own record lists a doubt.", "PBEsol": -6.42, "r²SCAN+rVV10": -5.54, "RPBE": -4.821}, {"member": "Rh", "note": "Its own record lists a doubt.", "PBEsol": -6.024, "r²SCAN+rVV10": -5.165, "RPBE": -4.484}, {"member": "Pd", "note": "Its own record lists a doubt.", "PBEsol": -4.506, "r²SCAN+rVV10": -4.444, "RPBE": -3.268}, {"member": "Ag", "note": "Its own record lists a doubt.", "PBEsol": -3.298, "r²SCAN+rVV10": -3.293, "RPBE": -2.309}, {"member": "In", "note": "Its own record lists a doubt.", "PBEsol": -4.391, "r²SCAN+rVV10": -4.286, "RPBE": -3.37}, {"member": "Sn", "note": "Its own record lists a doubt.", "PBEsol": -5.785, "r²SCAN+rVV10": -5.559, "RPBE": -4.663}, {"member": "Sb", "note": "Its own record lists a doubt.", "PBEsol": -5.777, "r²SCAN+rVV10": -5.396, "RPBE": -4.582}, {"member": "Hf", "note": "Its own record lists a doubt, and the adatom is only metastable on the surface. A rearranged structure has an adsorption energy of -9.28 eV in PBEsol.", "PBEsol": -8.849, "r²SCAN+rVV10": -8.383, "RPBE": -7.438}, {"member": "Ta", "note": "Its own record lists a doubt, and the adatom is only metastable on the surface. A rearranged structure has an adsorption energy of -10.21 eV in PBEsol.", "PBEsol": -9.478, "r²SCAN+rVV10": -8.755, "RPBE": -7.916}, {"member": "W", "note": "Its own record lists a doubt, and the adatom is only metastable on the surface. A rearranged structure has an adsorption energy of -9.20 eV in PBEsol.", "PBEsol": -8.263, "r²SCAN+rVV10": -7.265, "RPBE": -6.751}, {"member": "Re", "note": "Its own record lists a doubt, and the adatom is only metastable on the surface. A rearranged structure has an adsorption energy of -8.28 eV in PBEsol.", "PBEsol": -7.303, "r²SCAN+rVV10": -6.316, "RPBE": -5.617}, {"member": "Os", "note": "Its own record lists a doubt.", "PBEsol": -7.575, "r²SCAN+rVV10": -6.548, "RPBE": -5.834}, {"member": "Ir", "note": "Its own record lists a doubt.", "PBEsol": -7.211, "r²SCAN+rVV10": -6.373, "RPBE": -5.522}, {"member": "Pt", "note": "Its own record lists a doubt.", "PBEsol": -6.299, "r²SCAN+rVV10": -5.959, "RPBE": -4.87}, {"member": "Au", "note": "Its own record lists a doubt.", "PBEsol": -4.079, "r²SCAN+rVV10": -4.084, "RPBE": -2.926}, {"member": "Pb", "note": "Its own record lists a doubt.", "PBEsol": -5.267, "r²SCAN+rVV10": -5.003, "RPBE": -4.175}, {"member": "Bi", "note": "Its own record lists a doubt.", "PBEsol": -5.331, "r²SCAN+rVV10": -4.879, "RPBE": -4.158}], "agreement": {"margin": 0.02, "all methods": {"on_each_member's_sign": {"agree": 44, "disagree": 0}, "on_each_pair's_order": {"agree": 867, "disagree": 66, "too_close_to_tell": 13}}, "r²SCAN+rVV10 against PBEsol": {"on_each_member's_sign": {"agree": 44, "disagree": 0}, "on_each_pair's_order": {"agree": 893, "disagree": 45, "too_close_to_tell": 8}, "mean_difference": 0.491, "mean_absolute_difference_as_percent_of_the_mean_size": 8.4, "mean_absolute_difference_in_changes_between_members_as_percent_of_their_mean_size": 20.3}, "RPBE against PBEsol": {"on_each_member's_sign": {"agree": 44, "disagree": 0}, "on_each_pair's_order": {"agree": 896, "disagree": 39, "too_close_to_tell": 11}, "mean_difference": 1.15, "mean_absolute_difference_as_percent_of_the_mean_size": 19.7, "mean_absolute_difference_in_changes_between_members_as_percent_of_their_mean_size": 18.1}}}, {"quantity": "barrier for hopping, in any other direction, in eV", "methods_and_checks": ["Plane-wave PAW in the DFT code. Sites and paths were searched on a learned potential that was corrected to each member's first method, and were converged in every semilocal one, while any hybrid's values are single points. A barrier for hopping is the highest saddle on the lowest route that was found from the adatom's lowest site to a copy of it, less that site's energy. On flat faces, mostly of metals, r²SCAN+rVV10's barriers have a median error of 26% against 87 measurements, which misses our mark of 20%."], "members": [{"member": "B", "note": "Its own record lists a doubt.", "PBEsol": 1.392, "r²SCAN+rVV10": 1.309, "RPBE": 1.239}, {"member": "C", "note": "Its own record lists a doubt.", "PBEsol": 0.985, "r²SCAN+rVV10": 0.879, "RPBE": 0.855}, {"member": "O", "note": "Its own record lists a doubt.", "PBEsol": 0.71, "r²SCAN+rVV10": 0.653, "RPBE": 0.764}, {"member": "F", "note": "Its own record lists a doubt.", "PBEsol": 0.212, "r²SCAN+rVV10": 0.188, "RPBE": 0.195}, {"member": "Na", "note": "Its own record lists a doubt.", "PBEsol": 0.446, "r²SCAN+rVV10": 0.424, "RPBE": 0.423}, {"member": "Mg", "note": "Its own record lists a doubt.", "PBEsol": 1.179, "r²SCAN+rVV10": 1.139, "RPBE": 1.064}, {"member": "Al", "note": "Its own record lists a doubt.", "PBEsol": 1.494, "r²SCAN+rVV10": 1.433, "RPBE": 1.314}, {"member": "Si", "note": "Its own record lists a doubt.", "PBEsol": 1.497, "r²SCAN+rVV10": 1.404, "RPBE": 1.272}, {"member": "P", "note": "Its own record lists a doubt.", "PBEsol": 1.265, "r²SCAN+rVV10": 1.139, "RPBE": 0.999}, {"member": "S", "note": "Its own record lists a doubt.", "PBEsol": 0.765, "r²SCAN+rVV10": 0.655, "RPBE": 0.501}, {"member": "Ti", "note": "Its own record lists a doubt, and the adatom is only metastable on the surface. A rearranged structure has an adsorption energy of -7.71 eV in PBEsol.", "PBEsol": 1.246, "r²SCAN+rVV10": 1.204, "RPBE": 1.105}, {"member": "V", "note": "Its own record lists a doubt, and the adatom is only metastable on the surface. A rearranged structure has an adsorption energy of -6.81 eV in PBEsol.", "PBEsol": 1.39, "r²SCAN+rVV10": 1.219, "RPBE": 1.199}, {"member": "Cr", "note": "Its own record lists a doubt.", "PBEsol": 1.251, "r²SCAN+rVV10": 1.163, "RPBE": 1.048}, {"member": "Mn", "note": "Its own record lists a doubt.", "PBEsol": 1.371, "r²SCAN+rVV10": 1.244, "RPBE": 1.134}, {"member": "Fe", "note": "Its own record lists a doubt.", "PBEsol": 1.51, "r²SCAN+rVV10": 1.556, "RPBE": 1.268}, {"member": "Co", "note": "Its own record lists a doubt.", "PBEsol": 1.456, "r²SCAN+rVV10": 1.363, "RPBE": 1.171}, {"member": "Ni", "note": "Its own record lists a doubt.", "PBEsol": 1.452, "r²SCAN+rVV10": 1.35, "RPBE": 1.141}, {"member": "Cu", "note": "Its own record lists a doubt.", "PBEsol": 1.309, "r²SCAN+rVV10": 1.261, "RPBE": 1.01}, {"member": "Zn", "note": "Its own record lists a doubt.", "PBEsol": 1.147, "r²SCAN+rVV10": 1.123, "RPBE": 0.858}, {"member": "Ge", "note": "Its own record lists a doubt.", "PBEsol": 1.267, "r²SCAN+rVV10": 1.192, "RPBE": 1.016}, {"member": "Y", "note": "Its own record lists a doubt.", "PBEsol": 1.253, "r²SCAN+rVV10": 1.191, "RPBE": 1.112}, {"member": "Zr", "note": "Its own record lists a doubt, and the adatom is only metastable on the surface. A rearranged structure has an adsorption energy of -9.05 eV in PBEsol.", "PBEsol": 1.568, "r²SCAN+rVV10": 1.479, "RPBE": 1.369}, {"member": "Nb", "note": "Its own record lists a doubt, and the adatom is only metastable on the surface. A rearranged structure has an adsorption energy of -8.88 eV in PBEsol.", "PBEsol": 1.865, "r²SCAN+rVV10": 1.778, "RPBE": 1.634}, {"member": "Mo", "note": "Its own record lists a doubt, and the adatom is only metastable on the surface. A rearranged structure has an adsorption energy of -7.19 eV in PBEsol.", "PBEsol": 2.0, "r²SCAN+rVV10": 1.681, "RPBE": 1.665}, {"member": "Ru", "note": "Its own record lists a doubt.", "PBEsol": 1.778, "r²SCAN+rVV10": 1.672, "RPBE": 1.41}, {"member": "Rh", "note": "Its own record lists a doubt.", "PBEsol": 1.647, "r²SCAN+rVV10": 1.592, "RPBE": 1.307}, {"member": "Pd", "note": "Its own record lists a doubt.", "PBEsol": 1.436, "r²SCAN+rVV10": 1.376, "RPBE": 1.084}, {"member": "Ag", "note": "Its own record lists a doubt.", "PBEsol": 1.065, "r²SCAN+rVV10": 1.011, "RPBE": 0.736}, {"member": "In", "note": "Its own record lists a doubt.", "PBEsol": 1.083, "r²SCAN+rVV10": 1.037, "RPBE": 0.798}, {"member": "Sn", "note": "Its own record lists a doubt.", "PBEsol": 1.352, "r²SCAN+rVV10": 1.291, "RPBE": 1.092}, {"member": "Sb", "note": "Its own record lists a doubt.", "PBEsol": 1.53, "r²SCAN+rVV10": 1.439, "RPBE": 1.254}, {"member": "Hf", "note": "Its own record lists a doubt, and the adatom is only metastable on the surface. A rearranged structure has an adsorption energy of -9.28 eV in PBEsol.", "PBEsol": 1.818, "r²SCAN+rVV10": 1.796, "RPBE": 1.616}, {"member": "Ta", "note": "Its own record lists a doubt, and the adatom is only metastable on the surface. A rearranged structure has an adsorption energy of -10.21 eV in PBEsol.", "PBEsol": 2.183, "r²SCAN+rVV10": 2.175, "RPBE": 1.946}, {"member": "W", "note": "Its own record lists a doubt, and the adatom is only metastable on the surface. A rearranged structure has an adsorption energy of -9.20 eV in PBEsol.", "PBEsol": 2.413, "r²SCAN+rVV10": 2.231, "RPBE": 2.105}, {"member": "Os", "note": "Its own record lists a doubt.", "PBEsol": 2.205, "r²SCAN+rVV10": 1.95, "RPBE": 1.809}, {"member": "Ir", "note": "Its own record lists a doubt.", "PBEsol": 1.941, "r²SCAN+rVV10": 1.857, "RPBE": 1.547}, {"member": "Pt", "note": "Its own record lists a doubt.", "PBEsol": 1.67, "r²SCAN+rVV10": 1.597, "RPBE": 1.275}, {"member": "Au", "note": "Its own record lists a doubt.", "PBEsol": 1.164, "r²SCAN+rVV10": 1.095, "RPBE": 0.771}, {"member": "Pb", "note": "Its own record lists a doubt.", "PBEsol": 1.158, "r²SCAN+rVV10": 1.099, "RPBE": 0.904}, {"member": "Bi", "note": "Its own record lists a doubt.", "PBEsol": 1.424, "r²SCAN+rVV10": 1.336, "RPBE": 1.152}], "agreement": {"margin": 0.02, "all methods": {"on_each_member's_sign": {"agree": 40, "disagree": 0}, "on_each_pair's_order": {"agree": 692, "disagree": 45, "too_close_to_tell": 43}}, "r²SCAN+rVV10 against PBEsol": {"on_each_member's_sign": {"agree": 40, "disagree": 0}, "on_each_pair's_order": {"agree": 735, "disagree": 7, "too_close_to_tell": 38}, "mean_difference": -0.0829, "mean_absolute_difference_as_percent_of_the_mean_size": 6.1, "mean_absolute_difference_in_changes_between_members_as_percent_of_their_mean_size": 13.0}, "RPBE against PBEsol": {"on_each_member's_sign": {"agree": 40, "disagree": 0}, "on_each_pair's_order": {"agree": 704, "disagree": 32, "too_close_to_tell": 44}, "mean_difference": -0.243, "mean_absolute_difference_as_percent_of_the_mean_size": 17.6, "mean_absolute_difference_in_changes_between_members_as_percent_of_their_mean_size": 23.8}}}, {"quantity": "barrier for exchange with a surface atom, in eV", "methods_and_checks": ["Plane-wave PAW in the DFT code. Sites and paths were searched on a learned potential that was corrected to each member's first method, and were converged in every semilocal one, while any hybrid's values are single points. In an exchange the adatom takes a surface atom's place, and that atom becomes the adatom. On flat faces, mostly of metals, r²SCAN+rVV10's barriers have a median error of 26% against 87 measurements, which misses our mark of 20%."], "members": [{"member": "Mg", "note": "Its own record lists a doubt.", "PBEsol": 0.93, "r²SCAN+rVV10": 0.718, "RPBE": 0.702}, {"member": "Al", "note": "Its own record lists a doubt.", "PBEsol": 0.714, "r²SCAN+rVV10": 0.502, "RPBE": 0.569}, {"member": "Si", "note": "Its own record lists a doubt.", "PBEsol": 0.675, "r²SCAN+rVV10": 0.458, "RPBE": 0.504}, {"member": "Ti", "note": "Its own record lists a doubt, and the adatom is only metastable on the surface. A rearranged structure has an adsorption energy of -7.71 eV in PBEsol.", "PBEsol": 0.344, "r²SCAN+rVV10": 0.217, "RPBE": 0.23}, {"member": "V", "note": "Its own record lists a doubt, and the adatom is only metastable on the surface. A rearranged structure has an adsorption energy of -6.81 eV in PBEsol.", "PBEsol": 0.308, "r²SCAN+rVV10": 0.19, "RPBE": 0.152}, {"member": "Cr", "note": "Its own record lists a doubt.", "PBEsol": 0.529, "r²SCAN+rVV10": 0.574, "RPBE": 0.51}, {"member": "Mn", "note": "Its own record lists a doubt.", "PBEsol": 0.776, "r²SCAN+rVV10": 0.656, "RPBE": 0.68}, {"member": "Fe", "note": "Its own record lists a doubt.", "PBEsol": 0.81, "r²SCAN+rVV10": 0.663, "RPBE": 0.678}, {"member": "Co", "note": "Its own record lists a doubt.", "PBEsol": 0.841, "r²SCAN+rVV10": 0.595, "RPBE": 0.707}, {"member": "Ni", "note": "Its own record lists a doubt.", "PBEsol": 0.985, "r²SCAN+rVV10": 0.692, "RPBE": 0.815}, {"member": "Cu", "note": "Its own record lists a doubt.", "PBEsol": 1.079, "r²SCAN+rVV10": 0.877, "RPBE": 0.911}, {"member": "Zn", "note": "Its own record lists a doubt.", "PBEsol": 0.975, "r²SCAN+rVV10": 0.719, "RPBE": 0.801}, {"member": "Ge", "note": "Its own record lists a doubt.", "PBEsol": 0.916, "r²SCAN+rVV10": 0.742, "RPBE": 0.745}, {"member": "Y", "note": "Its own record lists a doubt.", "PBEsol": 0.662, "r²SCAN+rVV10": 0.498, "RPBE": 0.536}, {"member": "Zr", "note": "Its own record lists a doubt, and the adatom is only metastable on the surface. A rearranged structure has an adsorption energy of -9.05 eV in PBEsol.", "PBEsol": 0.455, "r²SCAN+rVV10": 0.336, "RPBE": 0.347}, {"member": "Nb", "note": "Its own record lists a doubt, and the adatom is only metastable on the surface. A rearranged structure has an adsorption energy of -8.88 eV in PBEsol.", "PBEsol": 0.375, "r²SCAN+rVV10": 0.271, "RPBE": 0.277}, {"member": "Mo", "note": "Its own record lists a doubt, and the adatom is only metastable on the surface. A rearranged structure has an adsorption energy of -7.19 eV in PBEsol.", "PBEsol": 0.446, "r²SCAN+rVV10": 0.345, "RPBE": 0.35}, {"member": "Ru", "note": "Its own record lists a doubt.", "PBEsol": 0.709, "r²SCAN+rVV10": 0.763, "RPBE": 0.644}, {"member": "Rh", "note": "Its own record lists a doubt.", "PBEsol": 0.877, "r²SCAN+rVV10": 0.796, "RPBE": 0.774}, {"member": "Pd", "note": "Its own record lists a doubt.", "PBEsol": 1.084, "r²SCAN+rVV10": 1.019, "RPBE": 0.967}, {"member": "Ag", "note": "Its own record lists a doubt.", "PBEsol": 1.129, "r²SCAN+rVV10": 0.976, "RPBE": 0.986}, {"member": "In", "note": "Its own record lists a doubt.", "PBEsol": 0.909, "r²SCAN+rVV10": 0.717, "RPBE": 0.782}, {"member": "Sn", "note": "Its own record lists a doubt.", "PBEsol": 0.943, "r²SCAN+rVV10": 0.771, "RPBE": 0.817}, {"member": "Sb", "note": "Its own record lists a doubt.", "PBEsol": 1.153, "r²SCAN+rVV10": 1.074, "RPBE": 0.982}, {"member": "Hf", "note": "Its own record lists a doubt, and the adatom is only metastable on the surface. A rearranged structure has an adsorption energy of -9.28 eV in PBEsol.", "PBEsol": 0.48, "r²SCAN+rVV10": 0.343, "RPBE": 0.379}, {"member": "Ta", "note": "Its own record lists a doubt, and the adatom is only metastable on the surface. A rearranged structure has an adsorption energy of -10.21 eV in PBEsol.", "PBEsol": 0.39, "r²SCAN+rVV10": 0.273, "RPBE": 0.3}, {"member": "W", "note": "Its own record lists a doubt, and the adatom is only metastable on the surface. A rearranged structure has an adsorption energy of -9.20 eV in PBEsol.", "PBEsol": 0.453, "r²SCAN+rVV10": 0.382, "RPBE": 0.401}, {"member": "Os", "note": "Its own record lists a doubt.", "PBEsol": 0.659, "r²SCAN+rVV10": 0.543, "RPBE": 0.562}, {"member": "Ir", "note": "Its own record lists a doubt.", "PBEsol": 0.788, "r²SCAN+rVV10": 0.728, "RPBE": 0.697}, {"member": "Pt", "note": "Its own record lists a doubt.", "PBEsol": 0.968, "r²SCAN+rVV10": 0.838, "RPBE": 0.869}, {"member": "Au", "note": "Its own record lists a doubt.", "PBEsol": 1.076, "r²SCAN+rVV10": 0.908, "RPBE": 0.948}, {"member": "Pb", "note": "Its own record lists a doubt.", "PBEsol": 1.046, "r²SCAN+rVV10": 0.922, "RPBE": 0.902}, {"member": "Bi", "note": "Its own record lists a doubt.", "PBEsol": 1.202, "r²SCAN+rVV10": 1.129, "RPBE": 1.022}], "agreement": {"margin": 0.02, "all methods": {"on_each_member's_sign": {"agree": 33, "disagree": 0}, "on_each_pair's_order": {"agree": 460, "disagree": 36, "too_close_to_tell": 32}}, "r²SCAN+rVV10 against PBEsol": {"on_each_member's_sign": {"agree": 33, "disagree": 0}, "on_each_pair's_order": {"agree": 463, "disagree": 34, "too_close_to_tell": 31}, "mean_difference": -0.135, "mean_absolute_difference_as_percent_of_the_mean_size": 18.1, "mean_absolute_difference_in_changes_between_members_as_percent_of_their_mean_size": 27.0}, "RPBE against PBEsol": {"on_each_member's_sign": {"agree": 33, "disagree": 0}, "on_each_pair's_order": {"agree": 491, "disagree": 4, "too_close_to_tell": 33}, "mean_difference": -0.125, "mean_absolute_difference_as_percent_of_the_mean_size": 16.1, "mean_absolute_difference_in_changes_between_members_as_percent_of_their_mean_size": 15.3}}}]}